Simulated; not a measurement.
{"formula": "BaBi2", "space_group": "P2_1/m", "property": "Bader charges", "method": {"name": "r²SCAN+rVV10, with Bader's analysis of the density", "program": "our DFT code", "known_error": "In our tests on over 100 crystals, our DFT code's and VASP's mean charges of an element differed by 0.01 e in the median, and by about 0.3 e at most, in perchlorates, where our DFT code's match a calculation with all the electrons."}, "notes": ["Sites are numbered by element in the order of the structure's list, and are given only where an element's atoms differ by 0.05 e or more.", "A Bader charge is not an oxidation state: in a salt it's usually smaller, and in an alloy it also counts how the atoms share the space.", "Our own script averages the atoms' charges, and gives any maximum of the density on a bond between two like atoms of a non-metal or metalloid to those atoms.", "Electrons between the atoms, as in an electride, count as an atom's unless the density has a maximum there.", "The values leave out spin–orbit coupling."], "caution": "The crystal's structure or ground state is in some doubt; see the notes after the results.", "values": {"mean_charges_e": {"Ba": 1.23, "Bi": -0.61}, "charges_of_unlike_sites_e": {"Bi1": -0.7, "Bi2": -0.53}, "mean_basin_volumes_Å3": {"Ba": 29.2, "Bi": 41.5}}, "structure": {"cell": {"a": 5.268, "b": 4.604, "c": 9.479, "beta": 102.7}, "sites": [["Ba", "2e", 0.0828, 0.25, 0.207], ["Bi", "2e", 0.4546, 0.25, 0.8871], ["Bi", "2e", 0.6814, 0.25, 0.4776]], "relaxed_in": "r²SCAN+rVV10", "starting_structure": "a calculated one, made by putting other elements into a structure from the Materials Project or the Crystallography Open Database and relaxing it with the learned potential PET-OMat"}, "ground_state": {"method": "r²SCAN+rVV10", "program": "our DFT code", "energy_above_hull_meV_per_atom": 0, "magnetic_order": "none"}, "notes_on_the_results": {"notes": ["The remaining notes are on the crystal's structure and ground state.", "Learned potentials relaxed some other structures of this formula and put them higher, and DFT didn't calculate them, so one may still be lower.", "Spin–orbit coupling takes the ground state's density of states at the Fermi level from 0.12 to 0.20 per eV per atom."]}, "run_times": {"this_property": ["Our DFT code, r²SCAN+rVV10 single point with Bader charges (6 atoms, 450 k-points): 12 s on 16 vCPUs (AMD EPYC)."]}}